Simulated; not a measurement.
{"formula": "Ca3Fe2Si3O12", "space_group": "Ia-3d", "property": "the elastic constants, and the bulk, shear and Young's moduli", "method": {"name": "small strains, starting from the crystal as relaxed in PBE", "program": "our DFT code", "run_in": "PBE", "as_run": ["Our DFT code strained the relaxed crystal, in PBE."], "in_general": "The cell is strained slightly along each independent direction, its atoms are relaxed, and the elastic constants are read from the stresses, in the ground state's own method and magnetic order. The moduli are Hill's means for a dense polycrystal at 0 K. They say how a perfect crystal gives at first, and nothing of when it yields or breaks. Our DFT code, VASP or ABINIT gives the forces and stresses, and our own scripts fit the constants to them. Outside our DFT code they also relax the atoms, and they correct VASP's stress for its cutoff."}, "notes": ["Our DFT code strained the relaxed crystal, in PBE."], "values": {"bulk_modulus_in_GPa": 135, "shear_modulus_in_GPa": 75, "Young's_modulus_in_GPa": 189}, "structure": {"cell": {"a": 12.189}, "sites": [["Ca", "24c", 0.125, 0, 0.25], ["Fe", "16a", 0, 0, 0], ["Si", "24d", 0.375, 0, 0.25], ["O", "96h", 0.0393, 0.0489, 0.6559]], "relaxed_in": "PBE", "starting_structure": "a measured one from the Crystallography Open Database"}, "notes_on_the_results": {"notes": ["Elastic constants in GPa (atoms relaxed under strains of about 1%): C₁₁ = 241, C₁₂ = 81.7, C₄₄ = 71.4.", "A polycrystal, by Hill's mean: bulk modulus 135 GPa, shear modulus 74.5 GPa, Young's modulus 189 GPa, Poisson's ratio 0.27."]}, "run_times": {"this_calculation": ["Our DFT code, PBE relaxation in a fixed cell for the elastic constants, 3 runs (160 atoms, 32 k-points, spin-polarised): from 6.0 min to 23 min (both of those: 5 steps) on 16 vCPUs, summing to 44 min."]}}